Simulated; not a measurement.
{"material": "amorphous Al₆₂La₃₈ oxide", "family": "amorphous high-κ oxides", "design": {"base": "Al", "second": "La", "second_percent": 38, "third": null, "third_percent": 0, "fourth": null, "fourth_percent": 0, "nitrogen": 0}, "nominal_atomic_percent": {"Al": 24.8, "La": 15.2, "O": 60.0}, "method": "One cell of this glass, which learned potentials quenched from the melt and DFT then relaxed. One cell's values scatter about the glass's. Springs kept the hot anions from pairing. So fast a quench leaves more disorder than a real glass has, and the composition may really crystallise or unmix. VASP then calculated the cells in r²SCAN+rVV10 at one k-point, without spin. A cell counts as relaxed if no force is over 0.15 eV/Å. A learned potential proposes how the ions follow a strain or a field, and directions in which it slides are pinned. That can leave one cell's modulus a fifth too high. The moduli are Voigt's averages, an upper bound. Neighbours are counted within 1.32 times the cation's usual distance to its three nearest anions, and their means are over the cations. The mean bond length averages each kind of bond's median. The formation energy is from the elements' crystals and molecules, whose runs had their own cutoff and k-meshes, with no correction. The electrons' responses are plain r²SCAN's. The spectrum is of independent electrons on a finer mesh, with the empty bands raised by HSE06's shift. Tauc's line is fitted where α is 30,000 to 200,000 per cm, and no gap is given where it ends well below the cells' lowest transitions. The index is at 633 nm, from ε∞ in a finite field, with that spectrum's dispersion.", "check_against_measurements": {"summary": "Against measurements on dense films and bulk glasses of oxides and oxynitrides, this method's mean error, and its root-mean-square error in a change, were: density 1% low and 5% (45 cases); Young's modulus 18% low and 21% (29 cases); index 1% high and 3% (34 cases); dielectric constant κ 3% low and 37% (76 cases); Tauc gap 13% low and 23% (31 cases, and 1 with no value). Over amorphous materials of all sorts, they were 1% high and 2% for 50 bond lengths, and 1% high and 13% for 53 coordination numbers. No formation energy or thermal conductivity was compared.", "properties": {"density": {"bar": "met", "least_change_taken_as_resolved": "12%"}, "Young's modulus": {"bar": "missed, with an error in a change of 21% (23% among films), against a bar of 11% and 64% for predicting no change", "least_change_taken_as_resolved": "26%"}, "refractive index": {"bar": "missed, with an error in a change of 4.1% among films, against a bar of 3.5% and 19% for predicting no change", "least_change_taken_as_resolved": "7%"}, "dielectric constant κ": {"bar": "missed, with an error in a change of 37% (45% among films), against a bar of 15% and 90% for predicting no change", "least_change_taken_as_resolved": "57%"}, "Tauc gap": {"bar": "missed, with an error in a change of 23%, against a bar of 9% and 39% for predicting no change", "least_change_taken_as_resolved": "26%"}, "mean bond length": {"bar": "missed, with an error in a change of 2.7% among films, against a bar of 2% and 22% for predicting no change", "least_change_taken_as_resolved": "4%"}, "mean coordination number": {"bar": "missed, with an error in a change of 13% (15% among films), against a bar of 10% and 69% for predicting no change", "least_change_taken_as_resolved": "17%"}}}, "atoms_in_the_cell": {"Al": 25, "La": 15, "O": 60}, "density_g_per_cm3": 4.538, "youngs_modulus_gpa": 88.151, "mean_coordination": 5.325, "mean_bond_length_angstrom": 2.135, "formation_energy_ev_per_atom": -3.445, "static_dielectric_constant": 14.188, "refractive_index": 1.829, "tauc_gap_ev": 5.911, "bulk_modulus_gpa": 86.511, "shear_modulus_gpa": 33.135, "electronic_dielectric_constant": 3.275, "hse06_gap_between_levels_at_gamma_ev": 5.131, "failures": [], "structure_from_the_learned_potential": {"cubic_cell_side_angstrom": 11.091, "positions_angstrom": {"Al": [[7.698, 4.393, 6.488], [8.655, 3.318, 10.445], [10.091, 8.3, 3.837], [7.367, 8.883, 5.484], [10.342, 3.584, 7.631], [1.156, 1.582, 5.661], [5.051, 9.738, 4.629], [7.333, 3.466, 4.196], [0.368, 10.932, 3.349], [2.849, 8.806, 2.766], [7.354, 6.798, 8.271], [1.399, 8.823, 8.892], [3.379, 9.278, 10.982], [2.574, 0.191, 8.022], [5.121, 4.814, 8.36], [2.673, 3.994, 4.454], [0.032, 2.647, 1.547], [9.16, 6.372, 10.432], [0.769, 5.85, 9.356], [7.266, 7.576, 2.72], [3.671, 6.464, 9.535], [1.479, 0.287, 10.97], [5.564, 9.846, 1.623], [6.148, 1.11, 3.306], [7.25, 8.879, 10.781]], "La": [[2.068, 7.189, 5.896], [9.062, 0.753, 5.522], [9.795, 0.408, 9.236], [5.971, 4.355, 0.884], [4.984, 9.027, 7.778], [9.835, 8.375, 7.21], [3.289, 1.627, 2.231], [1.885, 5.91, 1.852], [8.801, 0.535, 1.554], [5.02, 6.082, 4.335], [5.548, 0.96, 10.352], [10.913, 8.641, 0.712], [10.209, 5.172, 4.064], [4.756, 1.998, 6.299], [2.559, 3.14, 9.764]], "O": [[6.396, 8.286, 4.151], [0.347, 4.224, 2.19], [4.104, 4.092, 5.514], [4.597, 3.157, 8.394], [10.824, 1.329, 2.674], [8.907, 3.363, 3.561], [1.562, 0.94, 9.284], [4.257, 2.72, 0.319], [4.486, 9.466, 2.915], [9.418, 4.622, 6.535], [10.896, 6.329, 10.727], [3.445, 4.423, 2.893], [10.837, 11.0, 0.272], [0.558, 4.294, 8.597], [5.214, 9.528, 11.028], [6.592, 7.916, 9.385], [2.086, 2.343, 4.337], [6.032, 2.86, 3.186], [9.193, 2.891, 8.812], [2.509, 1.361, 6.753], [8.935, 10.643, 7.405], [8.99, 9.269, 5.063], [7.062, 8.95, 1.598], [4.827, 0.517, 4.301], [2.835, 8.149, 1.144], [10.208, 9.793, 2.804], [0.315, 0.151, 5.068], [1.06, 7.181, 8.244], [1.435, 5.145, 4.887], [3.459, 8.174, 9.533], [8.728, 7.911, 0.03], [8.233, 4.968, 10.881], [10.781, 9.347, 9.008], [7.102, 5.069, 4.944], [8.829, 7.148, 3.311], [3.236, 0.017, 0.403], [1.689, 9.592, 10.45], [9.018, 6.588, 8.69], [4.105, 8.628, 5.657], [2.316, 5.566, 10.224], [10.903, 2.265, 6.596], [7.327, 7.757, 6.815], [2.201, 9.641, 7.579], [7.733, 0.57, 3.629], [4.053, 6.141, 7.806], [7.148, 2.512, 10.904], [5.808, 0.496, 1.692], [9.782, 2.503, 0.418], [6.257, 10.175, 5.94], [4.336, 0.183, 8.356], [1.5, 2.037, 0.665], [0.226, 7.346, 2.639], [7.231, 2.727, 5.905], [2.92, 7.289, 3.664], [1.899, 10.288, 2.854], [6.76, 5.146, 7.803], [6.202, 6.222, 2.333], [7.768, 10.594, 10.509], [4.994, 5.394, 10.064], [11.013, 7.647, 5.271]]}}, "structure_relaxed_by_dft": {"cubic_cell_side_angstrom": 11.081, "positions_angstrom": {"Al": [[7.693, 4.4, 6.484], [8.648, 3.315, 10.431], [10.086, 8.292, 3.836], [7.364, 8.881, 5.486], [10.336, 3.591, 7.613], [1.162, 1.589, 5.643], [5.043, 9.709, 4.627], [7.308, 3.461, 4.2], [0.36, 10.921, 3.333], [2.835, 8.783, 2.763], [7.351, 6.794, 8.272], [1.425, 8.814, 8.887], [3.38, 9.27, 10.973], [2.584, 0.193, 8.003], [5.116, 4.811, 8.349], [2.676, 3.991, 4.43], [0.033, 2.642, 1.542], [9.152, 6.366, 10.438], [0.77, 5.841, 9.361], [7.262, 7.571, 2.719], [3.668, 6.46, 9.535], [1.479, 0.289, 10.959], [5.548, 9.835, 1.623], [6.13, 1.1, 3.311], [7.232, 8.873, 10.777]], "La": [[2.06, 7.159, 5.91], [9.064, 0.761, 5.502], [9.793, 0.414, 9.226], [5.968, 4.343, 0.886], [4.979, 9.01, 7.764], [9.831, 8.368, 7.21], [3.294, 1.631, 2.225], [1.875, 5.902, 1.844], [8.765, 0.56, 1.543], [5.003, 6.085, 4.323], [5.54, 0.961, 10.336], [10.896, 8.644, 0.714], [10.186, 5.144, 4.051], [4.753, 2.002, 6.292], [2.561, 3.132, 9.739]], "O": [[6.396, 8.295, 4.143], [0.345, 4.213, 2.195], [4.097, 4.096, 5.5], [4.608, 3.146, 8.394], [10.81, 1.331, 2.671], [8.883, 3.337, 3.564], [1.574, 0.934, 9.272], [4.257, 2.721, 0.312], [4.472, 9.444, 2.916], [9.414, 4.632, 6.517], [10.889, 6.318, 10.736], [3.444, 4.423, 2.866], [10.833, 10.997, 0.282], [0.562, 4.292, 8.585], [5.212, 9.522, 11.01], [6.582, 7.91, 9.382], [2.091, 2.338, 4.313], [6.009, 2.849, 3.19], [9.188, 2.898, 8.794], [2.505, 1.372, 6.744], [8.911, 10.654, 7.399], [8.987, 9.261, 5.06], [7.043, 8.937, 1.592], [4.81, 0.5, 4.303], [2.847, 8.126, 1.138], [10.177, 9.792, 2.8], [0.322, 0.157, 5.055], [1.064, 7.174, 8.253], [1.431, 5.128, 4.877], [3.439, 8.171, 9.522], [8.714, 7.906, 0.04], [8.224, 4.959, 10.88], [10.796, 9.364, 8.976], [7.09, 5.067, 4.941], [8.82, 7.133, 3.319], [3.24, 0.014, 0.397], [1.683, 9.581, 10.454], [9.014, 6.579, 8.695], [4.112, 8.574, 5.65], [2.317, 5.552, 10.229], [10.894, 2.283, 6.562], [7.317, 7.745, 6.809], [2.225, 9.628, 7.567], [7.713, 0.555, 3.63], [4.042, 6.139, 7.803], [7.157, 2.493, 10.909], [5.791, 0.495, 1.697], [9.78, 2.501, 0.407], [6.236, 10.159, 5.946], [4.345, 0.185, 8.34], [1.499, 2.035, 0.658], [0.237, 7.375, 2.642], [7.217, 2.728, 5.913], [2.908, 7.27, 3.663], [1.886, 10.267, 2.832], [6.753, 5.151, 7.796], [6.196, 6.215, 2.332], [7.769, 10.586, 10.508], [4.994, 5.393, 10.057], [11.003, 7.647, 5.279]]}}, "run_times": ["melt and quench on the learned potential PET-MAD-S 1.6 (with VASP's single points, to correct its pressure), 6 runs (100 atoms): 4,019 to 7,472 s each on 4 vCPUs (AMD EPYC, Intel Xeon).", "r²SCAN+rVV10 relaxation in VASP, 6 runs (100 atoms): 420 to 933 s each on 16 vCPUs (AMD EPYC, Intel Xeon).", "r²SCAN response to a field in VASP, 4 runs (100 atoms): 1,491 to 2,165 s each on 16 vCPUs (AMD EPYC, Intel Xeon).", "r²SCAN+rVV10 force constants in VASP, 4 runs (100 atoms): 587 to 1,131 s each on 16 vCPUs (AMD EPYC, Intel Xeon).", "r²SCAN+rVV10 elastic constants in VASP, 6 runs (100 atoms): 1,031 to 2,334 s each on 16 vCPUs (AMD EPYC, Intel Xeon).", "HSE06 levels in VASP, 4 runs (100 atoms): 151 to 404 s each on 16 vCPUs (AMD EPYC, Intel Xeon).", "r²SCAN optical spectrum in VASP, 4 runs (100 atoms): 725 to 1,107 s each on 16 vCPUs (AMD EPYC)."]}